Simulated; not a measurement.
{"formula": "Ba6PS2I3", "space_group": "C2/m", "property": "relaxed structure and formation energy", "method": {"name": "r²SCAN+rVV10", "program": "dft"}, "notes": ["A learned potential took the relaxation's first steps, and DFT finished it. No distortion of lower symmetry was looked for, except any that an order of spins or orbitals brings, so the crystal may be unstable against one.", "The values with spin–orbit coupling rest on a further run, with no atom moved. All the others leave it out.", "The hull is built from a list of measured and predicted phases of these elements, in the same method. Most of those were relaxed by a learned potential and then loosely by DFT, which in a few left the potential's cell as it was.", "The states at the Fermi level are averaged over about 0.1 eV.", "A label such as Ba1 counts that element's sites, in the structure's order.", "Our list of phases has no other structure of this formula, so none was compared."], "values": {"formation_energy_eV_per_atom": -1.949, "energy_above_hull_meV_per_atom": 0, "cohesive_energy_eV_per_atom": 4.23, "band_gap_eV": 0.0, "states_at_fermi_level_per_eV_per_atom": 0.42, "unenhanced_sommerfeld_coefficient_mJ_per_K2_per_mol_of_atoms": 0.98, "density_g_per_cm3": 4.8, "volume_Å3_per_atom": 37.5, "magnetic_order": "none", "formation_energy_with_spin_orbit_eV_per_atom": -1.942, "band_gap_with_spin_orbit_eV": 0.0, "states_at_fermi_level_with_spin_orbit_per_eV_per_atom": 0.42, "dimensions_of_bonding": 3, "is_polar": false, "nearest_neighbours_Å": {"Ba–P": 3.14, "Ba–S": 3.16, "Ba–I": 3.56}, "neighbours": {"Ba1": "1 P at 3.14 Å, 2 S at 3.16 Å and 3 I (2 at 3.57 and 1 at 3.58 Å) [BaPS₂I₃ octahedron, angles 81 to 94°]", "Ba2": "1 P at 3.14 Å, 2 S at 3.16 Å and 3 I (1 at 3.56, 1 at 3.57 and 1 at 3.58 Å) [BaPS₂I₃ octahedron, angles 81 to 95°]", "P": "6 Ba at 3.14 Å", "S": "6 Ba at 3.16 Å", "I1": "6 Ba (4 at 3.57 and 2 at 3.58 Å)", "I2": "6 Ba (2 at 3.56, 2 at 3.57 and 2 at 3.58 Å)"}, "lowest_mixture_of_other_formulas": [{"formula": "Ba4PSI2", "space_group": "P2/m", "share_of_atoms": 0.667, "formation_energy_eV_per_atom": -1.893, "structure_is_from": "Alexandria"}, {"formula": "Ba2SI", "space_group": "R-3m", "share_of_atoms": 0.333, "formation_energy_eV_per_atom": -2.049, "structure_is_from": "Alexandria"}], "energy_above_that_mixture_meV_per_atom": -4}, "structure": {"cell": {"a": 8.013, "b": 13.884, "c": 8.516, "beta": 108.2}, "sites": [["Ba", "4i", 0.2628, 0, 0.7928], ["Ba", "8j", 0.2351, 0.1658, 0.2072], ["P", "2a", 0, 0, 0], ["S", "4g", 0, 0.3331, 0], ["I", "2d", 0, 0.5, 0.5], ["I", "4h", 0, 0.1667, 0.5]], "relaxed_in": "r²SCAN+rVV10", "before_relaxation": {"source": "a calculated one from the Alexandria database", "space_group": "C2/m", "cell": {"a": 8.097, "b": 14.018, "c": 8.673, "beta": 108.1}, "sites": [["Ba", "4i", 0.2628, 0, 0.7954], ["Ba", "8j", 0.2336, 0.1655, 0.2043], ["P", "2a", 0, 0, 0], ["S", "4g", 0, 0.3334, 0], ["I", "2d", 0, 0.5, 0.5], ["I", "4h", 0, 0.1667, 0.5]]}}, "notes_on_the_results": {"notes": ["Through its 1 P, 2 S and 3 I, each Ba shares edges with 12 Ba, and corners with 6 Ba (Ba–P/S/I–Ba 179 to 180°).", "The formation energy is relative to bcc Ba, black P (measured enthalpies usually start from red P or else from white P, which lies higher), orthorhombic S₈ and solid I₂.", "The relaxed crystal is itself among the listed phases, one from Alexandria.", "No moments survive from a start with parallel spins."], "on_the_method": {"known_error": "On compounds with a large volume per atom in our tests, it missed measured formation enthalpies by 0.06 eV per atom and volumes by 1.7% on average. Its competing phases and elements may have used any of our builds. Put on one zero, their energies agreed within 0.13 meV per atom in nine of ten, but about one magnetic run in fifty ended in another state."}}, "run_times": {"relaxation_and_ground_state": ["The learned potential PET-MAD, first guess at the structure, which DFT may not use (12 atoms): 12 s on 4 vCPUs (AMD EPYC).", "r²SCAN+rVV10 single point (12 atoms, 3×3×3 k-mesh, spin-polarised): 24 s on 4 vCPUs (Intel Xeon).", "r²SCAN+rVV10 single point, 2 runs (12 atoms, 90 k-points, light settings): 6 s and 8 s (spin-polarised) on 16 vCPUs (AMD EPYC).", "r²SCAN+rVV10 relaxation, 2 runs (12 atoms): 16 s (200 k-points, 3 steps) and 18 s (100 k-points, 6 steps) on 16 vCPUs (AMD EPYC).", "r²SCAN+rVV10 single point with band energies (12 atoms, 108 k-points, bands at 150 k-points): 15 s on 16 vCPUs (AMD EPYC).", "r²SCAN+rVV10 single point with density of states (12 atoms, 45 k-points, 360-point k-mesh for the density of states): 11 s on 16 vCPUs (AMD EPYC).", "r²SCAN+rVV10+SOC single point with density of states (12 atoms, 45 k-points, 360-point k-mesh for the density of states): 40 s on 16 vCPUs (AMD EPYC).", "Together these used 33 vCPU-minutes."]}}